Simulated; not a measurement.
{"formula": "AgIn4Sn", "space_group": "Fddd", "property": "plasma frequency and Fermi velocity", "method": {"name": "r²SCAN", "program": "The DFT code and BoltzTraP2 26.3.1", "known_error": "In our tests on 28 metals, its plasma frequencies missed the measured ones by 13% in the median and were mostly too high, most of all in the magnets Fe and FeSn, at 1.7 and 2.6 times the measured."}, "notes": ["BoltzTraP2 interpolated the bands from 12416 irreducible k-points. The sums over the Fermi surface are at 300 K, without spin–orbit coupling. The plasma frequency is Drude's, unscreened. All electrons are taken to have one mean free path λ, which isn't calculated. Correlations that make electrons heavier are left out.", "The remaining notes are on the crystal's structure and ground state.", "The crystal's relaxation began in space group C2/c with 12 atoms in the primitive cell, and ended within 0.03 Å of the higher symmetry of space group Fddd.", "r²SCAN puts grey tin, the reference for Sn, about 0.1 eV per atom too far below white tin, the metal (against the real difference in Mehl et al., arXiv:2010.07168). So a metal's formation energy can be about 0.1 eV too high for each Sn atom, as our fit to measured intermetallics also finds, with a wide scatter. That changes its energy above the hull only where elemental Sn is a competing phase."], "structure": {"origin_choice": 2, "cell": {"a": 6.177, "b": 11.186, "c": 17.343}, "sites": [["Ag", "8a", 0.125, 0.125, 0.125], ["In", "32h", 0.1247, 0.3633, 0.0349], ["Sn", "8b", 0.125, 0.125, 0.625]], "relaxed_in": "r²SCAN", "starting_structure": "a calculated one from the Alexandria database"}, "values": {"plasma_frequency_eV": 7.09, "rms_fermi_velocity_1e5_m_per_s": 10.7, "resistivity_times_mean_free_path_1e-16_ohm_m2": 11.0, "lowest_plasma_frequency_eV": 6.8, "highest_plasma_frequency_eV": 7.29, "resistivity_times_mean_free_path_along_best_axis_1e-16_ohm_m2": 10.5, "resistivity_times_mean_free_path_along_worst_axis_1e-16_ohm_m2": 11.9}, "ground_state": {"method": "r²SCAN", "program": "dft", "energy_above_hull_meV_per_atom": 92, "magnetic_order": "none"}, "notes_on_the_results": {"notes": ["The plasma frequency is 7.29 eV along a, 7.18 along b and 6.80 along c, with a root mean square of 7.09. On their own k-mesh, these sums have 0.42 states per eV and atom at the Fermi level.", "The resistivity times λ is 10.5 × 10⁻¹⁶ Ω m² along b, 10.6 along a and 11.9 along c, with a harmonic mean of 11.0."]}, "run_times": {"this_property": ["r²SCAN single point with band energies, 22 runs (12 atoms, 160 k-points): from 11 s (bands at 90 k-points) to 1.8 min (bands at 1,379 k-points) on 16 vCPUs (AMD EPYC), summing to 19 min.", "BoltzTraP2, band interpolation and Boltzmann transport, 4 runs (12 atoms, 9 bands): from 12 s (90 irreducible k-points) to 27 s (1,525 irreducible k-points) on 4 vCPUs (Intel Xeon), summing to 75 s.", "BoltzTraP2, band interpolation and Boltzmann transport, 2 runs (12 atoms, 9 bands): 47 s (4,186 irreducible k-points) and 8.4 min (12,416 irreducible k-points) on 32 vCPUs.", "Together these used 10 vCPU-hours."]}}